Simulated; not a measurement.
{"formula": "CdGeAs2", "space_group": "I-42d", "property": "point defect", "of": {"defect": "As on Ge's site"}, "method": {"name": "r²SCAN+rVV10 supercell at one k-point, searched from several starting structures in PBEsol, corrected for its size, and set against HSE06's band edges", "program": "VASP 6.6.1, with our DFT code for the band edges and the permittivity, and pydefect 0.10.1 for the correction", "known_error": "This sort of defect wasn't checked systematically, but donors' levels deeper than 0.1 eV were 0.4 eV from measured ones on average, and anion vacancies' 0.6 eV; formation energies were 0.5 eV off for Schottky and Frenkel pairs, nearly all in halides, and a like calculation of neutral oxygen vacancies was 0.8 eV off."}, "caution": "Some of these results are doubtful; see the notes after them.", "structure": {"cell": {"a": 5.957, "c": 11.236}, "sites": [["Cd", "4a", 0, 0, 0], ["Ge", "4b", 0, 0, 0.5], ["As", "8d", 0.2784, 0.25, 0.125]], "relaxed_in": "r²SCAN+rVV10", "starting_structure": "a calculated one from the Materials Project"}, "values": {"host_band_gap_eV": 0.52, "stable_charges": [1, 0], "transition_levels": [{"charges": "+1/0", "above_valence_band_eV": 0.52, "below_conduction_band_eV": 0.0, "kind": "shallow donor"}], "formation_energy_with_fermi_level_at_valence_band_top_eV": {"+1": 0.45, "0": 0.97, "-1": 2.15}, "formation_energy_with_fermi_level_in_mid_gap_eV": 0.71, "growth_for_these_energies": {"favours_the_defect": "most", "chemical_potentials_from_elements_at_0_K_eV": {"As": -0.03, "Ge": -0.12}, "in_equilibrium_with": ["solid Cd₂GeAs₄ from the Materials Project", "solid GeAs₂ from the Materials Project"]}, "opposite_growth": {"chemical_potentials_from_elements_at_0_K_eV": {"As": -0.21, "Ge": 0.0}, "in_equilibrium_with": ["elemental Ge", "solid Cd₃As₂ from the Materials Project"], "adds_to_formation_energy_eV": 0.3}}, "ground_state": {"method": "r²SCAN+rVV10", "program": "our DFT code", "energy_above_hull_meV_per_atom": 0, "magnetic_order": "none"}, "notes_on_the_results": {"notes": ["Charges from +1 to −1 were calculated, in a supercell of 48 atoms whose images lie 11.0 Å apart. There, at one mean-value k-point, away from Γ, VASP relaxed ten defect structures with PBEsol, and then, with r²SCAN+rVV10, the best at each charge that the defect held. A relaxation stops, often at its first step in the second functional, once it is predicted to gain under 4 meV more in the first or 8 meV in the second, and that gain is counted. One that runs out of steps may have up to 50 meV left. The size correction (after Kumagai and Oba) uses a static permittivity of 15.2 to 15.7 by axis, from our DFT code's perturbation theory with r²SCAN. That functional gives this crystal a direct gap of only 0.18 eV, so the permittivity is a rough one, from a coarse k-mesh that avoids the points of high symmetry.", "Aligned by the mean electrostatic potential, HSE06's valence-band top lies 0.15 eV below r²SCAN+rVV10's, and its conduction-band bottom 0.21 eV above r²SCAN+rVV10's, whose gap is 0.16 eV with the supercell's settings. Unless it is said below, a deep level stays put while those edges move, so its depth changes by that edge's shift.", "The level (+1/0) is shallow: no deeper state of its electron was found by a search that began in PBEsol, and a hydrogen-like model with a calculated band mass of 0.055 free-electron masses binds it by under 0.01 eV. No negative state was found to be stable in the gap (though the crossing (+1/−1) lies only 0.33 eV inside the conduction band).", "At a charge of +1, it has 4 As at 2.45 Å, where Ge had 4 As at 2.44 Å.", "At a charge of −1 it or the atoms near it can rearrange, but the best such structure that was found misses being stable by 0.66 eV where it comes nearest: it has 3 As at 2.44 to 2.49 Å, where Ge had 4 As at 2.44 Å (of which 1 As is now 3.53 Å away), and lies 1.5 Å off the site.", "With so narrow a gap in r²SCAN the bands are far from parabolic, so the band mass is rough, and so is a shallow level's depth. Only the nearest neighbours are listed, so longer bonds may be left out.", "The remaining notes are on the crystal's structure and ground state.", "In r²SCAN+rVV10, a gap as narrow as this crystal's is often half the real one, or less."]}, "run_times": {"this_property": ["Our DFT code, r²SCAN single point, 2 runs (8 atoms): 5 s (75 k-points) and 8 s (200 k-points) on 4 vCPUs (AMD EPYC).", "Our DFT code, r²SCAN single point with band energies, 4 runs (8 atoms): from 6 s (147 k-points, bands at 3 k-points) to 13 s (5×5×5 k-mesh, bands at 4 k-points) on 4 vCPUs (AMD EPYC), summing to 39 s.", "Our DFT code, HSE06 single point (8 atoms, 75 k-points): 23 s on 16 vCPUs (AMD EPYC).", "Our DFT code, HSE06 single point with band energies (8 atoms, 75 k-points, bands at 3 k-points): 57 s on 16 vCPUs (AMD EPYC).", "Our DFT code, r²SCAN DFPT permittivity and Born charges with their ground state (8 atoms, 75 k-points): 13 min on 4 vCPUs (AMD EPYC).", "Our DFT code, r²SCAN DFPT Γ-point phonons with their ground state (8 atoms, 75 k-points): 9.9 min on 16 vCPUs (AMD EPYC).", "pydefect, finite-size charge corrections, 9 runs: 2 s each on 4 vCPUs (AMD EPYC), summing to 18 s.", "Its runs, timed or not, include those on the perfect crystal, and any on an element, but not those behind its hull of competing phases."]}}